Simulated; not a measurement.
{"formula": "Fe3V2W(PO4)6", "space_group": "R3", "property": "band gap", "method": {"name": "HSE06, without phonons or spin–orbit coupling", "program": "dft", "known_error": "In our tests on 44 magnetic insulators of 3d metals, HSE06 missed the measured gap, mostly an edge of absorption, by 0.7 eV on average, and was usually too wide."}, "notes": ["HSE06's band edges were sought on its k-mesh, at points where the ground state's bands lie at or near their edges, and where its own levels pointed to a narrower gap. So a place that symmetry doesn't fix is usually taken from those bands, and is only rough.", "Spin–orbit coupling, which is left out, may change this gap.", "An atomic sphere holds only a third to three quarters of a 4d or 5d ion's spin.", "Coordinates of k are in the reciprocal axes of the conventional cell.", "The remaining notes are on the crystal's structure and ground state.", "The gap in r²SCAN+U may be too narrow, but a U on Mo or W can also open a gap in a crystal that is really a metal.", "The magnetic orders were compared without spin–orbit coupling, which is strong on W, and can change which is lowest.", "r²SCAN+U can choose the wrong magnetic order, or give one to a crystal that really has none."], "caution": "Some of these results are doubtful; see the notes after them.", "structure": {"cell": {"a": 8.618, "c": 20.6}, "sites": [["Fe", "3a", 0, 0, 0], ["Fe", "3a", 0, 0, 0.2128], ["Fe", "3a", 0, 0, 0.4996], ["V", "3a", 0, 0, 0.3567], ["V", "3a", 0, 0, 0.8572], ["W", "3a", 0, 0, 0.7128], ["P", "9b", 0.005, 0.7113, 0.1054], ["P", "9b", 0.0365, 0.3689, 0.271], ["O", "9b", 0.0095, 0.198, 0.667], ["O", "9b", 0.0134, 0.8318, 0.7772], ["O", "9b", 0.0203, 0.1856, 0.2824], ["O", "9b", 0.1366, 0.668, 0.8338], ["O", "9b", 0.1413, 0.6741, 0.711], ["O", "9b", 0.1439, 0.4665, 0.2123], ["O", "9b", 0.1665, 0.4827, 0.5982], ["O", "9b", 0.1673, 0.6843, 0.0983]], "relaxed_in": "r²SCAN+U (U = 2.5 eV on Fe, 1 eV on V and 3 eV on W)", "starting_structure": "a calculated one from the Alexandria database"}, "values": {"band_gap_eV": 1.61, "gap_type": "direct", "valence_top_at": "near k = (0.19, 0.22, 0.45)", "conduction_bottom_at": "near k = (0.19, 0.22, 0.45)", "least_direct_gap_eV": 1.61, "band_gap_with_spin_orbit_eV": null, "sizes_of_the_largest_moments_within_atomic_spheres_μB": {"Fe": 4.05, "V": 2.28, "W": 0.41}}, "ground_state": {"method": "r²SCAN+U", "program": "dft", "energy_above_hull_meV_per_atom": 61, "band_gap_eV": 0.83, "band_gap_with_spin_orbit_eV": 0.72, "magnetic_order": "ferrimagnetic"}, "notes_on_the_results": {"notes": ["Both edges belong to the minority spin.", "The valence bands are as high at the zone-boundary point k = (0, 0.5, 1), to within 0.01 eV.", "The conduction bands are as low at Γ, to within 0.01 eV.", "HSE06 can hold up moments and open a false gap in a compound of a 4d or 5d metal that is really a metal, as many ruthenates and molybdates are.", "HSE06 with spin–orbit coupling isn't set up here for magnets. The change that the coupling makes in r²SCAN+U would leave a gap of 1.50 eV, but what it does to this partly filled shell there needn't hold in HSE06.", "The remaining notes are on the crystal's structure and ground state.", "The ground state's band edges weren't searched for again with spin–orbit coupling, so its gap with that may be too wide."]}, "run_times": {"this_property": ["HSE06 single point with band energies (36 atoms, 16 k-points, bands at 3 k-points, spin-polarised): 2.8 min on 16 vCPUs (AMD EPYC)."]}}